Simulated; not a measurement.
{"formula": "AgCuAl2O4", "space_group": "P-6m2", "property": "point defect", "of": {"defect": "F on O's site", "site": ["O", "2g", 0, 0, 0.1794]}, "method": {"name": "HSE06 supercell at one k-point, with the atoms held where r²SCAN left them after a search in PBEsol, and corrected for its size", "program": "VASP 6.6.1, with our DFT code for the band gap and the permittivities, and pydefect 0.10.1 for the correction", "known_error": "Twenty donors' levels were 0.13 eV from measured ones on average, but the eight deeper than 0.1 eV were 0.3 off and the worst 1.2."}, "notes": ["Charges from +1 to −1 were calculated, in a supercell of 96 atoms whose images lie 9.9 Å apart. There, at one mean-value k-point, away from Γ, VASP relaxed nine defect structures with PBEsol, and then, with r²SCAN, the best at each charge that the defect held. A relaxation stops, often at its first step in the second functional, once it is predicted to gain under 4 meV more in the first or 8 meV in the second, and that gain is counted. One that runs out of steps may have up to 50 meV left. The size correction (after Kumagai and Oba) uses a static permittivity of 7.4 to 10.7 by axis. Of two sites it is on the one that is lowest at a charge of +1, by 0.17 eV in PBEsol. Its other charges were started only there, and on another site its levels may differ.", "Only the nearest neighbours are listed, so longer bonds may be left out.", "The remaining notes are on the crystal's structure and ground state.", "r²SCAN binds monovalent Cu in oxides too weakly against divalent Cu and the metal, by about 0.1 eV for each Cu atom in our test against measurement. So it makes Cu₂O unstable against CuO and Cu, though the real one is stable.", "r²SCAN puts Cu's and Ag's filled d levels too high, so such a compound's gap is typically 0.8 to 1.5 eV too narrow, and can close."], "caution": "Some of these results are doubtful; see the notes after them.", "values": {"host_band_gap_eV": 2.34, "stable_charges": [1, 0], "further_charges_may_be_stable": true, "transition_levels": [{"charges": "+1/0", "above_valence_band_eV": 1.71, "below_conduction_band_eV": 0.63}]}, "structure": {"cell": {"a": 2.864, "c": 11.775}, "sites": [["Ag", "1a", 0, 0, 0], ["Cu", "1d", "1/3", "2/3", 0.5], ["Al", "2i", "2/3", "1/3", 0.2606], ["O", "2g", 0, 0, 0.1794], ["O", "2h", "1/3", "2/3", 0.3421]], "relaxed_in": "r²SCAN", "starting_structure": "a calculated one from the Open Quantum Materials Database"}, "ground_state": {"method": "r²SCAN", "program": "our DFT code", "energy_above_hull_meV_per_atom": 27, "magnetic_order": "none"}, "notes_on_the_results": {"notes": ["VASP then ran HSE06 on three of the defect's structures and on the perfect cell, with the atoms held. Those are the states that were stable in r²SCAN or might become so, and the hybrid hasn't tested any other charge. The valence-band top is the perfect cell's highest level, moved by r²SCAN's step from its k-point to the true top, and the gap of 2.3 eV is HSE06's by our DFT code.", "As the Fermi level rises through the gap, the defect's charge goes from +1 to 0. (+1/0) lies 1.71 eV above the valence-band top and 0.63 eV below the conduction-band bottom. No negative state was found to be stable in the gap (but no starting structure put a second electron into the first one's distortion).", "Counting from the valence-band top, the study from r²SCAN's energies, in the same gap, has (+1/0) at 1.48 eV. That study's energy at a charge of 0 isn't plain r²SCAN's, whose self-interaction tends to spread a carrier. The trapped electron's energy is taken from its orbital, as calculated in the same structure without that carrier. Not all of that study's levels are settled.", "At a charge of +1, it has 3 Al at 2.04 Å and 1 Ag at 2.22 Å, where O had 3 Al at 1.91 Å and 1 Ag at 2.11 Å. At a charge of 0, with one unpaired electron, it has 3 Al at 1.98 Å and 1 Ag at 2.35 Å, where O had 3 Al at 1.91 Å and 1 Ag at 2.11 Å.", "With self-interaction taken out, the study in r²SCAN traps an electron 0.86 eV from the conduction-band bottom, at a charge of 0. Methods can differ by half an eV or more on such a carrier, even on one structure.", "At a charge of −1 the extra electrons spread widely from each of the search's usual starting structures that settled in PBEsol, whose conduction band lies too low. So four distorted starting structures were relaxed again at a k-point where that band lies 0.32 eV higher. The lowest structure that kept those electrons localised gave no such state back at the usual k-point, with its atoms held. A DX centre isn't ruled out."]}, "run_times": {"this_property": ["Our DFT code, r²SCAN single point (8 atoms, 128 k-points): 7 s on 4 vCPUs (AMD EPYC).", "Our DFT code, HSE06 single point with band energies (8 atoms, 300 k-points, bands at 4 k-points): 55 s on 16 vCPUs (AMD EPYC).", "Our DFT code, r²SCAN single point with band energies (8 atoms, 300 k-points, bands at 4 k-points): 6 s on 4 vCPUs (AMD EPYC).", "Our DFT code, r²SCAN DFPT Γ-point phonons, permittivity and Born charges with their ground state (8 atoms, 300 k-points, further k-points of its own for the field's response): 18 s on 16 vCPUs (AMD EPYC).", "pydefect, finite-size charge corrections, 14 runs: 2 to 4 s each on 4 vCPUs (AMD EPYC), summing to 41 s.", "Its runs, timed or not, include those on the perfect crystal, and the semilocal search for the defect's structures."]}}